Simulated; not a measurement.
{"formula": "BiTeCl", "space_group": "P6_3mc", "property": "relaxed structure and ground state", "method": {"name": "LDA", "program": "dft", "in_general": "The crystal is relaxed with density functional theory in a plane-wave PAW code, using LDA, the local density approximation, with spin. DFT starts from a learned potential's guess (PET-MAD or PET-OMat) where that lies near the starting structure, and from the starting structure too where the guess goes far. A few collinear magnetic orders are tried wherever a moment survives, and the relaxation keeps the starting symmetry unless such an order lowers it. All this is at 0 K, for perfectly ordered crystals, without zero-point energy, spin–orbit coupling, a Hubbard U or long-range dispersion forces.", "caveats": ["Spin–orbit coupling, which is left out, may narrow or close this gap. In our tests on 266 insulators with bismuth, pooled over methods from PBE and r²SCAN to hybrids and G₀W₀, it took 0.45 eV off the gap in the median, and up to 1.7.", "Its PAW files were made for PBE, and in tests two programs' LDA formation energies typically differed by 0.01 eV per atom, and by 0.02 in oxides."]}, "structure": {"cell": {"a": 4.202, "c": 12.1}, "sites": [["Bi", "2b", "1/3", "2/3", 0], ["Te", "2b", "1/3", "2/3", 0.3563], ["Cl", "2a", 0, 0, 0.1362]], "relaxed_in": "LDA", "starting_structure": "a calculated one from the Materials Project", "before_relaxation": {"space_group": "P6_3mc", "cell": {"a": 4.284, "c": 13.09}, "sites": [["Bi", "2b", "1/3", "2/3", 0], ["Te", "2b", "1/3", "2/3", 0.3668], ["Cl", "2a", 0, 0, 0.126]]}}, "values": {"volume_Å3_per_atom": 30.84, "density_g_per_cm3": 6.68, "formation_energy_eV_per_atom": -0.654, "band_gap_eV": 0.99, "least_direct_gap_eV": 1.0, "magnetic_order": "none"}, "notes_on_the_results": {"notes": ["Relaxed BiTeCl: space group P6_3mc, 6 atoms in the primitive cell, 30.84 Å³ per atom, 6.68 g/cm³", "Neighbours: Bi has 3 Cl at 2.93 Å and 3 Te at 2.98 Å. Te has 3 Bi at 2.98 Å. Cl has 3 Bi at 2.93 Å.", "The strongest bonds, judged by their lengths, form layers, and the shortest contact between those is Te–Cl at 3.60 Å.", "Formation energy: −0.654 eV per atom, from rhombohedral Bi (space group R-3m), trigonal Te (space group P3_121) and Cl₂ molecules.", "Magnetism: no moments survive from a start with parallel spins.", "Band gap (LDA): 0.99 eV, indirect, from a point near k = (0.03, 0, 0) to Γ. At their nearest, the two edges' k-points lie 0.06 Å⁻¹ apart. The least direct gap is 1.00 eV, at Γ. Spin–orbit coupling, which is left out, may narrow or close this gap. In our tests on 266 insulators with bismuth, pooled over methods from PBE and r²SCAN to hybrids and G₀W₀, it took 0.45 eV off the gap in the median, and up to 1.7. Here k is in the reciprocal axes of the conventional cell."]}, "run_times": {"this_calculation": ["LDA single point (6 atoms, 54 k-points, spin-polarised): 6 s on 4 vCPUs (AMD EPYC).", "LDA relaxation, 2 runs (6 atoms): 9 s (243 k-points, 5 steps) and 20 s (54 k-points, 8 steps) on 4 vCPUs (AMD EPYC).", "LDA single point with band energies, 3 runs (6 atoms, 72 k-points): from 4 s (bands at 3 k-points) to 17 s (bands at 48 k-points) on 4 vCPUs (AMD EPYC), summing to 25 s.", "Together these used 4.0 vCPU-minutes."]}}